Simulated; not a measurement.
{"series": "Core levels of the products of the adsorption of compounds of Ga on bare Si(100), with buckled dimers (p(2×2))", "what_changes": "the ligands", "about": "These values are gathered from the members' own records, and the series may have further members that aren't given here. A pair of members is compared in the methods that have both. The methods disagree on it if two put it in opposite orders, each by more than any stated margin, and it's otherwise too close to tell if one is within that margin. Signs are counted likewise. A percentage is null where the mean size is within the margin. Agreement between methods doesn't show that they're right.", "quantities": [{"quantity": "Ga 2p3/2 binding energy from the clean face's vacuum level, in eV", "methods_and_checks": ["Plane-wave PAW DFT in VASP 6.6.1, as the difference of total energies with and without a core hole, corrected on a surface for the hole's periodic images. Each functional takes the same structure, which r²SCAN+rVV10 in our DFT code relaxed, mostly from a learned potential's proposal. Each element's binding energies are tied to one measured line, so the functionals' agreement on their size shows little, and it's their changes between members that test them. The runs have a frozen core, and on our test molecules r²SCAN's 2p shifts of Al, Si, P and S were on average 6 to 7% larger than all-electron PySCF's, by up to 0.6 eV, and some metals' were off by as large a share or more. A small shift whose initial- and final-state parts nearly cancel can be off by a larger one. A member with unlike atoms of an element gives the sort that its note names. Unless the quantity names an element, that atom can be of another element from one member to the next, as the one that binds comes first. Outside metals each face has its own zero, its vacuum level, so a change of binding energy between faces includes that of their potentials, and spectra wouldn't show it as it stands. Members can differ in their site and coverage, and their own records have the known errors."], "members": [{"member": "GaCl3", "note": "2p3/2 of Ga, bonded to Si of the surface; its sort is unchecked against measurements", "r²SCAN": 1122.85, "HSE06": 1122.91, "PBEsol": 1122.73}, {"member": "GaMe3", "note": "2p3/2 of Ga in C2H6Ga, bonded to 2 C, and to Si of the surface; its sort is unchecked against measurements", "r²SCAN": 1122.12, "HSE06": 1122.14, "PBEsol": 1121.94}, {"member": "GaEt3", "note": "2p3/2 of Ga in C4H10Ga, bonded to 2 C, and to Si of the surface; its sort is unchecked against measurements", "r²SCAN": 1121.85, "HSE06": 1121.87, "PBEsol": 1121.7}], "agreement": {"margin": 0.1, "all methods": {"on_each_member's_sign": {"agree": 3, "disagree": 0}, "on_each_pair's_order": {"agree": 3, "disagree": 0}}, "HSE06 against r²SCAN": {"on_each_member's_sign": {"agree": 3, "disagree": 0}, "on_each_pair's_order": {"agree": 3, "disagree": 0}, "mean_difference": 0.0333, "mean_absolute_difference_as_percent_of_the_mean_size": 0.0, "mean_absolute_difference_in_changes_between_members_as_percent_of_their_mean_size": 4.0}, "PBEsol against r²SCAN": {"on_each_member's_sign": {"agree": 3, "disagree": 0}, "on_each_pair's_order": {"agree": 3, "disagree": 0}, "mean_difference": -0.15, "mean_absolute_difference_as_percent_of_the_mean_size": 0.0, "mean_absolute_difference_in_changes_between_members_as_percent_of_their_mean_size": 6.0}}}, {"quantity": "shift from the substrate's own line, of a surface atom that the species has changed, in eV", "methods_and_checks": ["Plane-wave PAW DFT in VASP 6.6.1, as the difference of total energies with and without a core hole, corrected on a surface for the hole's periodic images. Each functional takes the same structure, which r²SCAN+rVV10 in our DFT code relaxed, mostly from a learned potential's proposal. Each element's binding energies are tied to one measured line, so the functionals' agreement on their size shows little, and it's their changes between members that test them. The runs have a frozen core, and on our test molecules r²SCAN's 2p shifts of Al, Si, P and S were on average 6 to 7% larger than all-electron PySCF's, by up to 0.6 eV, and some metals' were off by as large a share or more. A small shift whose initial- and final-state parts nearly cancel can be off by a larger one. A member with unlike atoms of an element gives the sort that its note names. Unless the quantity names an element, that atom can be of another element from one member to the next, as the one that binds comes first. Outside metals each face has its own zero, its vacuum level, so a change of binding energy between faces includes that of their potentials, and spectra wouldn't show it as it stands. Members can differ in their site and coverage, and their own records have the known errors."], "members": [{"member": "GaCl3", "note": "2p3/2 of surface Si bonded to 3 Si, and to Cl of the species; its sort is unchecked against measurements", "r²SCAN": 0.88, "HSE06": 0.91, "PBEsol": 0.8}, {"member": "GaMe3", "note": "2p3/2 of surface Si bonded to 3 Si, and to C of the species; its sort is unchecked against measurements", "r²SCAN": 0.11, "HSE06": 0.11, "PBEsol": 0.1}, {"member": "GaEt3", "note": "2p3/2 of surface Si bonded to 3 Si, and to C of the species; its sort is unchecked against measurements", "r²SCAN": 0.36, "HSE06": 0.38, "PBEsol": 0.31}], "agreement": {"margin": 0.1, "all methods": {"on_each_member's_sign": {"agree": 2, "disagree": 0, "too_close_to_tell": 1}, "on_each_pair's_order": {"agree": 3, "disagree": 0}}, "HSE06 against r²SCAN": {"on_each_member's_sign": {"agree": 3, "disagree": 0}, "on_each_pair's_order": {"agree": 3, "disagree": 0}, "mean_difference": 0.0167, "mean_absolute_difference_as_percent_of_the_mean_size": 3.7, "mean_absolute_difference_in_changes_between_members_as_percent_of_their_mean_size": 3.9}, "PBEsol against r²SCAN": {"on_each_member's_sign": {"agree": 2, "disagree": 0, "too_close_to_tell": 1}, "on_each_pair's_order": {"agree": 3, "disagree": 0}, "mean_difference": -0.0467, "mean_absolute_difference_as_percent_of_the_mean_size": 10.4, "mean_absolute_difference_in_changes_between_members_as_percent_of_their_mean_size": 9.1}}}, {"quantity": "shift of the named atom's line from the free molecule's, in eV", "methods_and_checks": ["Plane-wave PAW DFT in VASP 6.6.1, as the difference of total energies with and without a core hole, corrected on a surface for the hole's periodic images. Each functional takes the same structure, which r²SCAN+rVV10 in our DFT code relaxed, mostly from a learned potential's proposal. Each element's binding energies are tied to one measured line, so the functionals' agreement on their size shows little, and it's their changes between members that test them. The runs have a frozen core, and on our test molecules r²SCAN's 2p shifts of Al, Si, P and S were on average 6 to 7% larger than all-electron PySCF's, by up to 0.6 eV, and some metals' were off by as large a share or more. A small shift whose initial- and final-state parts nearly cancel can be off by a larger one. A member with unlike atoms of an element gives the sort that its note names. Unless the quantity names an element, that atom can be of another element from one member to the next, as the one that binds comes first. Outside metals each face has its own zero, its vacuum level, so a change of binding energy between faces includes that of their potentials, and spectra wouldn't show it as it stands. Members can differ in their site and coverage, and their own records have the known errors."], "members": [{"member": "GaMe3", "note": "2p3/2 of Ga in C2H6Ga, bonded to 2 C, and to Si of the surface; counted from free GaMe3's Ga bonded to 3 C; its sort is unchecked against measurements", "r²SCAN": -1.04, "HSE06": -1.02, "PBEsol": -1.14}, {"member": "GaEt3", "note": "2p3/2 of Ga in C4H10Ga, bonded to 2 C, and to Si of the surface; counted from free GaEt3's Ga bonded to 3 C; its sort is unchecked against measurements", "r²SCAN": -0.91, "HSE06": -0.89, "PBEsol": -0.97}], "agreement": {"margin": 0.1, "all methods": {"on_each_member's_sign": {"agree": 2, "disagree": 0}, "on_each_pair's_order": {"agree": 1, "disagree": 0}}, "HSE06 against r²SCAN": {"on_each_member's_sign": {"agree": 2, "disagree": 0}, "on_each_pair's_order": {"agree": 1, "disagree": 0}, "mean_difference": 0.02, "mean_absolute_difference_as_percent_of_the_mean_size": 2.1, "mean_absolute_difference_in_changes_between_members_as_percent_of_their_mean_size": 0.0}, "PBEsol against r²SCAN": {"on_each_member's_sign": {"agree": 2, "disagree": 0}, "on_each_pair's_order": {"agree": 1, "disagree": 0}, "mean_difference": -0.08, "mean_absolute_difference_as_percent_of_the_mean_size": 8.2, "mean_absolute_difference_in_changes_between_members_as_percent_of_their_mean_size": 30.8}}}, {"quantity": "C 1s binding energy from the clean face's vacuum level, in eV", "methods_and_checks": ["Plane-wave PAW DFT in VASP 6.6.1, as the difference of total energies with and without a core hole, corrected on a surface for the hole's periodic images. Each functional takes the same structure, which r²SCAN+rVV10 in our DFT code relaxed, mostly from a learned potential's proposal. Each element's binding energies are tied to one measured line, so the functionals' agreement on their size shows little, and it's their changes between members that test them. The runs have a frozen core, and on our test molecules r²SCAN's 2p shifts of Al, Si, P and S were on average 6 to 7% larger than all-electron PySCF's, by up to 0.6 eV, and some metals' were off by as large a share or more. A small shift whose initial- and final-state parts nearly cancel can be off by a larger one. A member with unlike atoms of an element gives the sort that its note names. Unless the quantity names an element, that atom can be of another element from one member to the next, as the one that binds comes first. Outside metals each face has its own zero, its vacuum level, so a change of binding energy between faces includes that of their potentials, and spectra wouldn't show it as it stands. Members can differ in their site and coverage, and their own records have the known errors."], "members": [{"member": "GaMe3", "note": "1s of C in CH3, bonded to 3 H, and to Si of the surface; its sort is unchecked against measurements", "r²SCAN": 288.87, "HSE06": 288.85, "PBEsol": 288.87}, {"member": "GaEt3", "note": "1s of C in C2H5, bonded to 2 H and C, and to Si of the surface; its sort is unchecked against measurements", "r²SCAN": 289.21, "HSE06": 289.23, "PBEsol": 289.22}], "agreement": {"margin": 0.1, "all methods": {"on_each_member's_sign": {"agree": 2, "disagree": 0}, "on_each_pair's_order": {"agree": 1, "disagree": 0}}, "HSE06 against r²SCAN": {"on_each_member's_sign": {"agree": 2, "disagree": 0}, "on_each_pair's_order": {"agree": 1, "disagree": 0}, "mean_difference": 0.0, "mean_absolute_difference_as_percent_of_the_mean_size": 0.0, "mean_absolute_difference_in_changes_between_members_as_percent_of_their_mean_size": 11.8}, "PBEsol against r²SCAN": {"on_each_member's_sign": {"agree": 2, "disagree": 0}, "on_each_pair's_order": {"agree": 1, "disagree": 0}, "mean_difference": 0.005, "mean_absolute_difference_as_percent_of_the_mean_size": 0.0, "mean_absolute_difference_in_changes_between_members_as_percent_of_their_mean_size": 2.9}}}]}